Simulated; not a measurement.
{"formula": "CeRhSb", "space_group": "F-43m", "property": "spin–orbit splittings at the band edges", "method": {"name": "r²SCAN with spin–orbit coupling", "program": "dft", "known_error": "In our tests on 11 semiconductors with no atom heavier than tellurium, r²SCAN's split-off energies were typically 5% under the measured ones (in Carrier and Wei, arXiv:cond-mat/0403409), while its gaps are usually too narrow, and its spin splittings have had only one test against measurement (Sakano et al., arXiv:1205.3005)."}, "notes": ["The bands, and so the gap, were made self-consistent with spin–orbit coupling, with no atom moved.", "Coordinates of k are in the reciprocal axes of the conventional cell.", "The remaining notes are on the crystal's structure and ground state.", "r²SCAN leaves the 4f electron of trivalent Ce at the Fermi level, which can make an insulator a metal. A partly filled 4f shell has several states in r²SCAN, and a calculation can end in one that is up to 0.1 eV per atom above the lowest."], "caution": "The crystal's structure or ground state is in some doubt; see the notes after the results.", "values": {"r²SCAN_gap_without_the_coupling_eV": 0.31, "r²SCAN_gap_with_the_coupling_eV": 0.25, "valence_top_at": "Γ", "conduction_bottom_at": "near k = (0.25, 0.25, 0.17)", "valence_split_off_energy_eV": 0.017, "valence_spin_splitting_meV": 0, "valence_spin_splitting_coefficient_α_eV_Å": "under 0.05", "conduction_spin_splitting_meV": 3}, "structure": {"cell": {"a": 6.593}, "sites": [["Ce", "4a", 0, 0, 0], ["Rh", "4c", 0.25, 0.25, 0.25], ["Sb", "4b", 0.5, 0.5, 0.5]], "relaxed_in": "r²SCAN", "starting_structure": "a calculated one from the Alexandria database"}, "ground_state": {"method": "r²SCAN", "program": "dft", "energy_above_hull_meV_per_atom": 29, "magnetic_order": "none"}, "notes_on_the_results": {"notes": ["Without the coupling, the valence edge at Γ is a threefold level. With it, the edge there is twofold, counting spins, and a fourfold level lies 17 meV lower, which is the split-off energy. The coupling has the reverse of its sign in p orbitals, so papers often give this energy a minus sign.", "Without the coupling, the conduction edge isn't a threefold level that lies clear of the other bands, so it gets no split-off energy.", "Spins at the valence edge: the band's two branches lie within 1 meV of each other. Near Γ they have no splitting that is linear in k, or one with a coefficient under 0.05 eV Å.", "Spins at the conduction edge: the band's two branches lie 3.1 meV apart. The edge is a valley away from the k-points at which time reversal makes them meet, so it has no linear coefficient. Of such points the band comes nearest to the edge at L, 20 meV higher, near which its branches part by 2αk, with α of 0.05 eV Å across [1 1 1] and next to nothing along it.", "The remaining notes are on the crystal's structure and ground state.", "The crystal lies 29 meV per atom above another structure of this formula, a measured one (COD 4001286) in space group Pnma.", "In r²SCAN, a gap as narrow as this crystal's is often half the real one, or less."]}, "run_times": {"this_property": ["r²SCAN+SOC single point with band energies (3 atoms, 6×6×6 k-mesh, with a search for the band edges over many further k-points): 18 s on 4 vCPUs (Intel Xeon)."]}}